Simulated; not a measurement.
{"series": "A molecule breaks one of a surface atom's bonds (the proton's relay: none; the surface: Si₀.₅Ge₀.₅(100)-(2×1), with one F on each dimer atom; the site: 2; the bond: to *Ge (a back bond); the atom's end groups: F; the atom's bonds to the solid: 3)", "what_changes": "the etchant", "about": "These values are gathered from the members' own records, and the series may have further members that aren't given here. A pair of members is compared in the methods that have both. The methods disagree on it if two put it in opposite orders, each by more than any stated margin, and it's otherwise too close to tell if one is within that margin. Signs are counted likewise. A percentage is null where the mean size is within the margin. Agreement between methods doesn't show that they're right.", "quantities": [{"quantity": "the reaction energy, in eV", "methods_and_checks": [{"for": ["F₂"], "about": "Plane-wave PAW DFT on slabs in VASP 6.6.1, with no zero-point terms. A learned potential proposed the structures, r²SCAN+rVV10 converged them, and any other method is a single point on those. Where 17 saddles from the same search were set against experiments, mostly for small molecules on silicon and metals, r²SCAN+rVV10's energy from the gas was off by 0.38 eV on average (70% of their mean size), and too low in 16. Against seven measured activation energies of eliminations from silanes, halodisilanes and germanes in the gas, r²SCAN+rVV10 with zero-point terms was off by 0.18 eV on average (8%), and missed our mark on the changes between like reactions (0.28 eV off, or about 100% of their mean size). On those molecules ωB97M-V (7%) and CCSD(T) (5%) met our marks. The highest step of one atom's removal didn't predict the measured activation energies of eight whole etches of Si and SiO₂, and missed our mark. Three of those, all by halogens or their atoms, had a stage for which no path to a stable product was found, and the other five were off by 0.8 eV on average (about 80%). These checks, and any counts of repeated searches, are from calculations in our DFT code, another code. The quickest 26 of 28 steps that were searched afresh in both codes had the same sort of outcome, though in one a search found only a part of the path. Their r²SCAN+rVV10 barriers and other energies differed by a mean 0.018 eV (under 2%), and by at most 0.05 eV but for two reaction energies (0.13 and 0.28 eV), whose searches probably found different products. The other 2 weren't compared. RPBE has no dispersion term, so can put a state that dispersion binds, as it does a large adsorbed molecule, far too high. The methods' agreement is therefore also counted without it."}, {"for": ["HF"], "about": "Plane-wave PAW DFT on slabs in VASP 6.6.1, with no zero-point terms. A learned potential proposed the structures, r²SCAN+rVV10 converged them, and any other method is a single point on those. Where 17 saddles from the same search were set against experiments, mostly for small molecules on silicon and metals, r²SCAN+rVV10's energy from the gas was off by 0.38 eV on average (70% of their mean size), and too low in 16. Against seven measured activation energies of eliminations from silanes, halodisilanes and germanes in the gas, r²SCAN+rVV10 with zero-point terms was off by 0.18 eV on average (8%), and missed our mark on the changes between like reactions (0.28 eV off, or about 100% of their mean size). On those molecules ωB97M-V (7%) and CCSD(T) (5%) met our marks. The highest step of one atom's removal didn't predict the measured activation energies of eight whole etches of Si and SiO₂, and missed our mark. Three of those, all by halogens or their atoms, had a stage for which no path to a stable product was found, and the other five were off by 0.8 eV on average (about 80%). These checks, and any counts of repeated searches, are from calculations in our DFT code, another code. The quickest 26 of 28 steps that were searched afresh in both codes had the same sort of outcome, though in one a search found only a part of the path. Their r²SCAN+rVV10 barriers and other energies differed by a mean 0.018 eV (under 2%), and by at most 0.05 eV but for two reaction energies (0.13 and 0.28 eV), whose searches probably found different products. The other 2 weren't compared. RPBE has no dispersion term, so can put a state that dispersion binds, as it does a large adsorbed molecule, far too high. The methods' agreement is therefore also counted without it. A value “on a cluster” is a hybrid's on the slab, corrected to the named method on a cluster that is cut from it, and so isn't independent of that hybrid's."}], "members": [{"member": "F₂", "note": "Its own record lists a doubt. A search for the etchant's first reaction there has a record of its own.", "r²SCAN+rVV10": -6.61, "HSE06-D3(BJ)": -6.27, "rev-vdW-DF2": -6.2, "RPBE": -5.53}, {"member": "HF", "note": "Its own record lists a doubt.", "r²SCAN+rVV10": -0.67, "HSE06-D3(BJ)": -0.43, "rev-vdW-DF2": -0.48, "RPBE": -0.07, "ωB97M-V on a cluster": -0.61}], "agreement": {"margin": 0.03, "all methods but RPBE and ωB97M-V on a cluster": {"on_each_member's_sign": {"agree": 2, "disagree": 0}, "on_each_pair's_order": {"agree": 1, "disagree": 0}}, "all methods": {"on_each_member's_sign": {"agree": 2, "disagree": 0}, "on_each_pair's_order": {"agree": 1, "disagree": 0}}, "HSE06-D3(BJ) against r²SCAN+rVV10": {"on_each_member's_sign": {"agree": 2, "disagree": 0}, "on_each_pair's_order": {"agree": 1, "disagree": 0}, "mean_difference": 0.29, "mean_absolute_difference_as_percent_of_the_mean_size": 8.0, "mean_absolute_difference_in_changes_between_members_as_percent_of_their_mean_size": 1.7}, "rev-vdW-DF2 against r²SCAN+rVV10": {"on_each_member's_sign": {"agree": 2, "disagree": 0}, "on_each_pair's_order": {"agree": 1, "disagree": 0}, "mean_difference": 0.3, "mean_absolute_difference_as_percent_of_the_mean_size": 8.2, "mean_absolute_difference_in_changes_between_members_as_percent_of_their_mean_size": 3.7}, "RPBE against r²SCAN+rVV10": {"on_each_member's_sign": {"agree": 2, "disagree": 0}, "on_each_pair's_order": {"agree": 1, "disagree": 0}, "mean_difference": 0.84, "mean_absolute_difference_as_percent_of_the_mean_size": 23.1, "mean_absolute_difference_in_changes_between_members_as_percent_of_their_mean_size": 8.1}}}]}